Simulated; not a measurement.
{"formula": "NaPb2PuO6", "space_group": "R3", "property": "magnetic ground state among collinear orders", "method": {"name": "r²SCAN", "program": "dft", "known_error": "On compounds of Ce, Yb and the actinides in our tests, it told rightly whether a magnet has a net moment or is an antiferromagnet in 29 of 41, and gave moments to 30 of 43 that have no magnetic order."}, "notes": ["The moments are spins alone, and a site's is that within a sphere whose radius is about 0.4 of its atom's shortest bond.", "A label such as O1 counts that element's sites, in the structure's order.", "The values with spin–orbit coupling rest on a further run, with no atom moved and the spins started along c. All the others leave it out. A small change in an actinide's spin doesn't show that the coupling matters little.", "A partly filled 5f shell has several states in r²SCAN, and a calculation can end in one that is up to 0.1 eV per atom above the lowest, with another gap and another ranking of the magnetic orders.", "The moments on plutonium are the spins alone, without the orbital moment, which opposes the spin and is usually as large or larger. The real moments on plutonium, and their order, may be quite different, or they may vanish.", "r²SCAN puts the filled 5f levels of plutonium too high and the empty ones too low, so the real gap may be much wider than r²SCAN's, as it was by 1.5 to 2 eV in our tests of three dioxides.", "With spin–orbit coupling a gap in r²SCAN is usually too narrow, so it needn't be nearer the real one than the gap without."], "caution": "Some of these results are doubtful; see the notes after them.", "values": {"magnetic_order": "ferromagnetic", "kind_of_order_is_decided_in_this_method": false, "net_moment_μB_per_formula_unit": 1.0, "magnetisation_T": 0.077, "site_moments_μB": {"Pu": 1.18, "O1": -0.07, "O2": -0.07}, "with_spin_orbit": {"sizes_of_spin_moments_μB": {"Pu": 1.08}, "net_spin_moment_μB_per_formula_unit": 0.96}, "without_it_on_the_same_k_points": {"sizes_of_spin_moments_μB": {"Pu": 1.18}, "net_spin_moment_μB_per_formula_unit": 1.0}, "list_of_orders": [{"order": "parallel spins", "energy_meV_per_magnetic_atom": 0}, {"order": "spins opposed in 1/3 of the Pu–Pu pairs at 5.97 Å", "energy_meV_per_magnetic_atom": 0.1}, {"order": "spins opposed in all of the Pu–Pu pairs at 5.97 Å", "energy_meV_per_magnetic_atom": 0.1}, {"order": "spins opposed in 2/3 of the Pu–Pu pairs at 5.97 Å", "energy_meV_per_magnetic_atom": 0.1}]}, "structure": {"cell": {"a": 6.013, "c": 14.569}, "sites": [["Na", "3a", 0, 0, 0], ["Pb", "3a", 0, 0, 0.2272], ["Pb", "3a", 0, 0, 0.7365], ["Pu", "3a", 0, 0, 0.5093], ["O", "9b", 0.0525, 0.7666, 0.5932], ["O", "9b", 0.0918, 0.3531, 0.1031]], "relaxed_in": "r²SCAN", "starting_structure": "a calculated one from the Alexandria database"}, "ground_state": {"method": "r²SCAN", "program": "dft", "energy_above_hull_meV_per_atom": 75}, "notes_on_the_results": {"notes": ["By their coarse meshes of k-points, the list's energies can be several meV off.", "The lowest orders that were compared lie within 1 meV per magnetic atom of each other, so in this method the crystal would order only below about 10 K, if at all, unless other pairs of spins couple more strongly.", "The magnetic order is undecided, since the lowest states are too close to rank with confidence. One of them has opposed spins and no net moment, and the values are for another.", "This is the lowest state found from five collinear starts. The list's distances and energies, per Pu, are from rougher runs with fewer k-points, on the structure relaxed from parallel spins. With the full k-points, and relaxed only where that promised a gain, the best other state lies 0.1 meV per Pu higher. The list leaves out the state without moments, which lies at +675."]}}